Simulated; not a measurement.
{"formula": "TiSnS4", "space_group": "P2/m", "property": "Mössbauer parameters", "of": {"nucleus": "119Sn"}, "method": {"name": "r²SCAN+rVV10", "program": "dft", "known_error": "In our tests its isomer shifts missed 27 measured ones by 0.12 mm/s on average, and its splittings were typically a quarter off, and too large for tin(II)."}, "notes": ["The parameters are for atoms at rest. Velocities are for the γ ray of 23.87 keV. The splitting has the sign of eQVzz, for the excited level's tabulated quadrupole moment Q of −132 mb (Stone, IAEA, INDC(NDS)-0833, 2021).", "The isomer shift is against CaSnO₃ or SnO₂, from the density at the nucleus by a straight line that is fitted to the measured shifts of 27 sites. How well it ranks similar crystals hasn't been tested.", "Spin–orbit coupling is left out, which can move the gradients at and beside Sn. In our tests it moved some heavy elements' by next to nothing, and Bi's in Bi₂Se₃ by over half."], "caution": "The crystal's structure or ground state is in some doubt; see the notes after the results.", "values": {"sites": {"Sn": {"isomer_shift_mm_per_s": 1.1, "quadrupole_splitting_mm_per_s": -0.5, "Vzz_1e21_V_per_m2": 6.05, "asymmetry": 0.08, "Vzz_axis": "towards a neighbouring S"}}}, "structure": {"cell": {"a": 6.24, "b": 3.535, "c": 5.831, "beta": 88.96}, "sites": [["Ti", "1a", 0, 0, 0], ["Sn", "1e", 0.5, 0.5, 0], ["S", "2m", 0.3207, 0, 0.2468], ["S", "2n", 0.1543, 0.5, 0.7594]], "relaxed_in": "r²SCAN+rVV10", "starting_structure": "a calculated one from the Open Quantum Materials Database"}, "ground_state": {"method": "r²SCAN+rVV10", "program": "dft", "energy_above_hull_meV_per_atom": 73, "magnetic_order": "none"}, "notes_on_the_results": {"notes": ["By Löwdin's projections, Sn's valence shell holds 1.15 s and 1.99 p electrons, of which the p orbital along the axis of Vzz holds 0.66 electrons, and the two across it 0.67 each on average. These counts move charge from anions to cations, so they compare only between sites with like neighbours, and to about 0.03 electron. In our tests an imbalance of under 0.2 electron followed the gradient poorly. In a few test crystals an s electron was worth about +3.6 mm/s of shift, and a p electron −0.4.", "The remaining notes are on the crystal's structure and ground state.", "The crystal's relaxation moved far from the starting structure.", "The ground state's bands, in r²SCAN+rVV10, touch or overlap only slightly, and that functional can close a real gap."]}, "run_times": {"this_property": ["r²SCAN+rVV10 single point with electric field gradients, 2 runs (6 atoms): 15 s (1,430 k-points) and 21 s (3,060 k-points) on 16 vCPUs.", "r²SCAN+rVV10 single point (6 atoms, 672 k-points): 9 s on 16 vCPUs (AMD EPYC).", "Together these used 12 vCPU-minutes."]}}